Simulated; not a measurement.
{"formula": "YP5", "space_group": "P2_1/m", "property": "self-trapping of a carrier as a small polaron", "of": {"carrier": "hole"}, "method": {"name": "r²SCAN supercell at one k-point, searched from several distortions in PBEsol, with the carrier's self-interaction avoided by taking its energy from an orbital of the distorted, neutral cell and its forces from a run with a twentieth of it", "program": "VASP 6.6.1, with our DFT code for the permittivities", "known_error": "In 34 cases in oxides and halides, of which only three were free holes, it agreed with measurement on whether a carrier traps itself."}, "notes": ["A starting distortion around a single atom was calculated for P and Y."], "caution": "The crystal's structure or ground state is in some doubt; see the notes after the results.", "structure": {"cell": {"a": 4.97, "b": 9.419, "c": 5.367, "beta": 102.24}, "sites": [["Y", "2e", 0.003, 0.25, 0.3475], ["P", "2e", 0.2809, 0.25, 0.8936], ["P", "4f", 0.2881, 0.5287, 0.4035], ["P", "4f", 0.3847, 0.5919, 0.0456]], "relaxed_in": "r²SCAN", "starting_structure": "a calculated one from the Materials Project"}, "values": {"trapping_energy_eV": 0.0}, "ground_state": {"method": "r²SCAN", "program": "our DFT code", "energy_above_hull_meV_per_atom": 0, "magnetic_order": "none"}, "notes_on_the_results": {"notes": ["The supercell has 48 atoms, and its images lie 10.2 Å apart. In that cell, at one mean-value k-point, away from Γ, VASP relaxed seven starting distortions with PBEsol, in which none bound the hole, and then the likeliest of them with r²SCAN. In r²SCAN, at that k-point, the undistorted cell's highest filled orbital is 65% on P and 35% on Y, counting only what lies within spheres about the atoms.", "No self-trapped hole was found. From the likeliest starting structure it spread too far to count as localised in both functionals, even when the forces that it exerts on the atoms were artificially increased. So the trapping energy is given as 0. A large polaron, wider than the cell, isn't ruled out.", "The remaining notes are on the crystal's structure and ground state.", "In r²SCAN, a gap as narrow as this crystal's is often half the real one, or less."]}, "run_times": {"this_property": ["Our DFT code, r²SCAN single point (12 atoms, 40 k-points): 6 s on 4 vCPUs (AMD EPYC).", "Our DFT code, r²SCAN DFPT Γ-point phonons, permittivity and Born charges with their ground state (12 atoms, 108 k-points, further k-points of its own for the field's response): 1.8 min on 16 vCPUs (AMD EPYC).", "pydefect, finite-size charge corrections, 2 runs: 3 s each on 4 vCPUs (AMD EPYC)."]}}